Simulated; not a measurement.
{"defect": "Cu in place of Si", "place": "2.0 Å into the Si from interface 1, the (001) interface of Si₀.₇₅Ge₀.₂₅ under Si", "stack": "Si₀.₇₅Ge₀.₂₅ on Si(001)", "series": ["an impurity on one Si site of Si (at atom Si140) in a stack of Si₀.₇₅Ge₀.₂₅ on Si(001), by its element"], "model": "The clean cell has 240 atoms and is 12.2 × 12.2 Å in the plane. It repeats 17 Å of Si₀.₇₅Ge₀.₂₅ and 16 Å of Si, with no vacuum. The cell is a coherent (001) superlattice of 17 Å of Si₀.₇₅Ge₀.₂₅ and 16 Å of Si, with Si's r²SCAN lattice constant in the plane (a = 5.444 Å). The Si₀.₇₅Ge₀.₂₅ is compressed by 0.9%. The alloy is quasi-random, with nearly its mean composition in each plane, and its band edges are those of a small cell that was chosen to match larger random ones'. It was built from the ideal lattices, and r²SCAN relaxed its atoms and, with the alloy ordered, its period.", "method": "Plane-wave PAW DFT in our DFT code, with waves that fade out about a cutoff of 510 eV and end at 561, the one k-point (¼, ¼, ¼) and 0.01 eV of Gaussian smearing. The meta-GGA r²SCAN and the screened hybrid HSE06 each relaxed all the atoms, at a fixed lattice. The learned potential PET-MAD, which knows no charge, relaxed 46 starts near this site and proposed 10 forms. Rough neutral single points, and then the relaxed states' orbitals, suggested which charges could be stable with the Fermi level between about -0.3 and 1.1 eV on HSE06's scale below. No charge past ±4 was tried, nor past ±2 in a cell that differs from the clean one only by an O atom or an added H. r²SCAN relaxed the likeliest forms, and some that were built by rule, with the charge +3, +2, +1, 0, −1, −2 or −3. In each charge that it held, it also relaxed any new form among the lowest two that another learned potential found from those forms and 32 or more distortions. That search had two rounds, whose starts and forms are counted together, repeats included. The second had more and other distortions, and handed up to twice as many forms to r²SCAN. HSE06 relaxed the lowest of them and further starts, with the charge +3, +2, +1, 0, −1, −2 or −3. Each charge's lowest state was then solved again, in every functional, with a free spin and a search for lower electronic states. A charge counts only if it stays at the defect. Its periodic images are removed by this study's own solution of Komsa and Pasquarello's model, with a Gaussian charge and a fitted dipole between layers of calculated permittivity, lined up at the far atoms. As a check, HSE06 relaxed each state again in a cell of twice the area, without that search. A layer's band edges are calculated apart, in the same functional on a k-mesh, and lined up by the potential at its inner atoms. They are the bulk material's, and lack a thin layer's confinement, though a monolayer's are those of the lone sheet. A crystal's have r²SCAN's shift from spin–orbit coupling, which nothing else has, and a glass's lie in the tails of its bands. No energy has vibrations or temperature.", "known_errors": "Against 10 measured levels of dangling bonds at Si and SiC under SiO₂, HSE06 was 0.58 eV off on average (28% of the gap). That failed our check, as it did no better between like cases than predicting no change. On Si its +1/0 levels were on average 0.31 eV too low (28%), and its 0/−1 levels 0.13 eV too high (12%). On SiC those of a C adatom over a second-layer C, which may not be the measured centre, were 2.01 eV too high (62%). Against 46 measured levels of main-group defects in bulk crystals, placed in the middle of such stacks' channels, HSE06 gave a value for 43, and was 0.13 eV off on average (7% of the gap). That missed our marks, but beat predicting no change between like cases. Against 24 measured levels of transition metals placed likewise, HSE06 was 0.18 eV off on average (13% of the gap). That passed our check. Against 7 measured valence offsets of heterojunctions, HSE06 was 0.12 eV off on average (23% of their size). That missed our marks, but beat predicting no change between like cases. HSE06's isotropic hyperfine couplings were a median of 22% from 9 measured ones. That missed our marks, but beat predicting no change between like cases. This stack's HSE06 barrier for holes from Si₀.₇₅Ge₀.₂₅ into Si, as a mean over its interfaces, is 0.04 eV (21%) over the median of 4 laboratories' measurements. A 4×4 k-mesh moved r²SCAN's formation energies of seven defects by up to 0.03 eV (about 1%) in a stack on Si that is 12 Å wide, and a Si vacancy's by 0.18 eV (about 5%) in one of 11 Å. The search for forms had one round unless the method says two, and it can miss a lower one, above all in a glass. After one round, a harder search put some charge over 0.1 eV lower in r²SCAN in 18 of 70 random defects, by 0.55 eV on average (19% of those formation energies) and up to 1.3. After two, a third round did so in 8 of 50 others, by 0.47 eV on average (23% of those formation energies) and up to 1.0. A state with fewer than two unpaired electrons had our DFT code's light search for lower electronic states, and its standard one lowered none of 180 such states. In 139 defects, VASP's r²SCAN levels on the same structures differed by 0.02 eV on average (0.8% of the first layer's HSE06 gap).", "notes": ["At a level outside the gap of Si₀.₇₅Ge₀.₂₅, one of the two charges would in time give its carrier to those bands. It stays at the defect here, since this thin cell's gap is wider or its own atoms hold it."], "conventions": "Edges, levels and orbitals count from each functional's own valence edge of Si₀.₇₅Ge₀.₂₅, where that layer comes nearest to the defect. A formation energy has the Fermi level there, and exchanges atoms with fcc Cu and Si. A solid element has its r²SCAN structure, a dense k-mesh, and no spin unless it's Cr, Mn, Fe, Co or Ni. A hybrid's energy for a metal is a doubtful zero, as the program often warned there of an unstable state, and its search lowered Co and Ni by 0.1 to 0.3 eV an atom. Atoms keep their numbers in the clean stack. The near atoms' places count from the defect's centre, with z across the layers. Each is at its periodic image nearest that, so a bond may cross the cell's edge. An IAO charge is an atom's charge in our DFT code's intrinsic atomic orbitals. A distortion includes any shift of whole layers against each other, which so small a cell can exaggerate.", "the_site_in_the_clean_stack_in_HSE06": {"atoms": [{"atom": "Si140", "bonds_angstrom": ["Si 2.354", "Si 2.355", "Si 2.359", "Si 2.362"], "bond_angles_degrees": [108.4, 109.5, 109.5, 109.5, 109.8, 110.1], "iao_charge": 0.0}]}, "band_edges_eV": {"HSE06": {"Si₀.₇₅Ge₀.₂₅": {"valence": 0.0, "conduction": 0.91}, "Si": {"valence": -0.26, "conduction": 0.86}}, "HISS": {"Si₀.₇₅Ge₀.₂₅": {"valence": 0.0, "conduction": 1.17}, "Si": {"valence": -0.28, "conduction": 1.12}}, "TASK": {"Si₀.₇₅Ge₀.₂₅": {"valence": 0.0, "conduction": 0.83}, "Si": {"valence": -0.25, "conduction": 0.75}}, "r²SCAN": {"Si₀.₇₅Ge₀.₂₅": {"valence": 0.0, "conduction": 0.57}, "Si": {"valence": -0.24, "conduction": 0.52}}, "G₀W₀ from HSE06, in the bulk crystal, on HSE06's scale, with no like correction to the defect's levels": {"known_error": "G₀W₀'s edges aren't shown to be better than the hybrids'. It has no vertex terms or vibrations, its gap of Si is 1.41 eV, or 26% over the 1.12 measured at room temperature, and a start from r²SCAN made seven crystals' gaps 6 to 15% narrower.", "Si₀.₇₅Ge₀.₂₅": {"valence": -0.55, "conduction": 0.62}, "Si": {"valence": -0.81, "conduction": 0.6}}}, "lowest held charges as the Fermi level rises through the gap of Si₀.₇₅Ge₀.₂₅": {"HSE06": ["0", "−1", "−2"], "HISS": ["0", "−1", "−2"], "TASK": ["0", "−1", "−2"], "r²SCAN": ["0", "−1", "−2"]}, "charge_transition_levels": [{"charges": "+1/0", "eV": {"HSE06": -0.1, "HISS": -0.08, "TASK": -0.17, "r²SCAN": -0.14}, "against Si₀.₇₅Ge₀.₂₅": {"under the valence edge": ["HSE06", "HISS", "TASK", "r²SCAN"]}, "in_HSE06": {"both_charges_can_be_the_lowest": true, "mass_weighted_distortion_angstrom_root_u": 1.9, "from the edges of Si₀.₇₅Ge₀.₂₅, eV": {"over_valence": -0.1, "under_conduction": 1.01}, "from the edges of Si, eV": {"over_valence": 0.17, "under_conduction": 0.96}, "at the fixed atoms of charge +1": {"vertical_level_eV": 0.0, "relaxation_energy_eV": 0.09}, "at the fixed atoms of charge 0": {"vertical_level_eV": -0.17, "relaxation_energy_eV": 0.07}, "eV in a cell of twice the area": -0.12}}, {"charges": "0/−1", "eV": {"HSE06": 0.23, "HISS": 0.37, "TASK": 0.07, "r²SCAN": 0.08}, "against Si₀.₇₅Ge₀.₂₅": {"in the gap": ["HSE06", "HISS", "TASK", "r²SCAN"]}, "in_HSE06": {"both_charges_can_be_the_lowest": true, "mass_weighted_distortion_angstrom_root_u": 2.4, "from the edges of Si₀.₇₅Ge₀.₂₅, eV": {"over_valence": 0.23, "under_conduction": 0.68}, "from the edges of Si, eV": {"over_valence": 0.49, "under_conduction": 0.63}, "at the fixed atoms of charge 0": {"vertical_level_eV": 0.38, "relaxation_energy_eV": 0.15}, "at the fixed atoms of charge −1": {"vertical_level_eV": 0.09, "relaxation_energy_eV": 0.14}, "eV in a cell of twice the area": 0.22}}, {"charges": "−1/−2", "eV": {"HSE06": 0.69, "HISS": 0.82, "TASK": 0.6, "r²SCAN": 0.49}, "against Si₀.₇₅Ge₀.₂₅": {"in the gap": ["HSE06", "HISS", "TASK", "r²SCAN"]}, "in_HSE06": {"both_charges_can_be_the_lowest": true, "mass_weighted_distortion_angstrom_root_u": 1.9, "from the edges of Si₀.₇₅Ge₀.₂₅, eV": {"over_valence": 0.69, "under_conduction": 0.22}, "from the edges of Si, eV": {"over_valence": 0.95, "under_conduction": 0.18}, "at the fixed atoms of charge −1": {"vertical_level_eV": 0.79, "relaxation_energy_eV": 0.11}, "at the fixed atoms of charge −2": {"vertical_level_eV": 0.57, "relaxation_energy_eV": 0.12}, "eV in a cell of twice the area": 0.68}}, {"charges": "−2/−3", "eV": {"HSE06": 1.08, "HISS": 1.33, "TASK": 0.97}, "against Si₀.₇₅Ge₀.₂₅": {"over the conduction edge": ["HSE06", "HISS", "TASK"]}, "in_HSE06": {"both_charges_can_be_the_lowest": true, "mass_weighted_distortion_angstrom_root_u": 2.0, "from the edges of Si₀.₇₅Ge₀.₂₅, eV": {"over_valence": 1.08, "under_conduction": -0.17}, "from the edges of Si, eV": {"over_valence": 1.34, "under_conduction": -0.21}, "at the fixed atoms of charge −3": {"vertical_level_eV": 0.95, "relaxation_energy_eV": 0.13}, "eV in a cell of twice the area": 1.08}}], "U = E(q+1) + E(q−1) − 2E(q), in eV, by q": {"+1": {"r²SCAN": 0.24}, "0": {"HSE06": 0.33, "HISS": 0.45, "TASK": 0.24, "r²SCAN": 0.23}, "−1": {"HSE06": 0.46, "HISS": 0.46, "TASK": 0.52, "r²SCAN": 0.41}, "−2": {"HSE06": 0.39, "HISS": 0.5, "TASK": 0.37}}, "charge_states": [{"charge": "+1", "formation_energy_eV": {"HSE06": 2.8, "HISS": 3.17, "r²SCAN": 2.48}, "in_HSE06": {"net_spin_moment_mu_B": 0, "atoms": [{"atom": "Cu241", "bonds_angstrom": {"Si130": 2.319, "Si125": 2.333, "Si150": 2.356, "Si145": 2.365}, "bond_angles_degrees": [99.9, 101.9, 110.1, 113.6, 113.7, 118.1], "iao_charge": 0.64}], "new_bonds_angstrom": {"Si125–Cu241": 2.33, "Si130–Cu241": 2.32, "Si145–Cu241": 2.37, "Si150–Cu241": 2.36}, "largest_move_of_a_host_atom_angstrom": {"within 5 Å": 0.19, "beyond": 0.08}, "localised_orbitals": [{"eV": 0.04, "spin": "both", "filling": 0.0, "share_on_the_near_atoms": 0.62, "largest_shares": {"Cu241": 0.14, "Si145": 0.14, "Si125": 0.12, "Si116": 0.04}}, {"eV": 0.12, "spin": "both", "filling": 0.0, "share_on_the_near_atoms": 0.61, "largest_shares": {"Si150": 0.14, "Cu241": 0.14, "Si130": 0.11, "Ge120": 0.04}}], "included_correction_for_periodic_images_eV": 0.02, "near_atoms_angstrom": {"Cu241": [0.06, -0.02, -0.01], "Si125": [-0.7, 1.82, -1.23], "Si145": [-1.82, -0.51, 1.35], "Si130": [0.87, -1.85, -1.18], "Si150": [1.93, 0.45, 1.34], "Ge120": [-1.08, -2.39, -2.56], "Si116": [1.22, 2.32, -2.59], "Si160": [-1.12, -2.38, 2.69], "Si156": [1.24, 2.33, 2.69], "Si135": [-3.62, -1.21, 0.04], "Si115": [-2.43, 1.25, -2.68], "Si131": [-1.21, 3.67, 0.08], "Si155": [-2.41, 1.23, 2.78], "Si133": [3.74, 1.16, 0.03], "Si112": [2.55, -1.27, -2.69], "Si132": [1.34, -3.74, 0.09], "Si152": [2.53, -1.28, 2.78]}}, "change of HSE06's formation energy in a cell of twice the area, eV": 0.06, "higher_forms_without_the_electronic_search": {"HSE06": [{"eV_higher": 0.05, "net_spin_moment_mu_B": 2, "new_bonds_angstrom": {"Si125–Cu241": 2.36, "Si130–Cu241": 2.36, "Si145–Cu241": 2.36, "Si150–Cu241": 2.38}}], "r²SCAN": [{"eV_higher": 0.06, "net_spin_moment_mu_B": 2, "new_bonds_angstrom": {"Si125–Cu241": 2.31, "Si130–Cu241": 2.32, "Si145–Cu241": 2.32, "Si150–Cu241": 2.33}}]}}, {"charge": "0", "formation_energy_eV": {"HSE06": 2.7, "HISS": 3.08, "r²SCAN": 2.33}, "in_HSE06": {"net_spin_moment_mu_B": 1, "atoms": [{"atom": "Cu241", "bonds_angstrom": {"Si125": 2.311, "Si130": 2.315, "Si145": 2.336, "Si150": 2.345}, "bond_angles_degrees": [96.0, 108.6, 109.4, 112.7, 113.3, 116.3], "iao_charge": 0.65}], "new_bonds_angstrom": {"Si125–Cu241": 2.31, "Si130–Cu241": 2.31, "Si145–Cu241": 2.34, "Si150–Cu241": 2.34}, "largest_move_of_a_host_atom_angstrom": {"within 5 Å": 0.22, "beyond": 0.11}, "hirshfeld_spins": {"Si145": 0.19, "Cu241": 0.17, "Si125": 0.14, "Si116": 0.05}, "hyperfine_couplings_MHz": [{"atom": "Si145", "isotope": "Si-29", "isotropic": -134.6, "principal_values": [-192.5, -106.5, -104.9]}, {"atom": "Cu241", "isotope": "Cu-63", "isotropic": -67.3, "principal_values": [-156.8, -97.6, 52.5]}, {"atom": "Si125", "isotope": "Si-29", "isotropic": -95.9, "principal_values": [-135.8, -76.8, -75.1]}, {"atom": "Si116", "isotope": "Si-29", "isotropic": -23.6, "principal_values": [-34.6, -18.9, -17.4]}], "localised_orbitals": [{"eV": 0.4, "spin": "down", "filling": 0.0, "share_on_the_near_atoms": 0.66, "largest_shares": {"Cu241": 0.16, "Si145": 0.13, "Si125": 0.11, "Si130": 0.04}}, {"eV": 0.43, "spin": "up", "filling": 0.0, "share_on_the_near_atoms": 0.64, "largest_shares": {"Cu241": 0.15, "Si150": 0.14, "Si130": 0.13, "Ge120": 0.05}}, {"eV": 0.46, "spin": "down", "filling": 0.0, "share_on_the_near_atoms": 0.65, "largest_shares": {"Cu241": 0.15, "Si150": 0.13, "Si130": 0.1, "Si145": 0.05}}], "included_correction_for_periodic_images_eV": 0.0, "near_atoms_angstrom": {"Cu241": [0.0, 0.0, 0.0], "Si125": [-0.62, 1.82, -1.28], "Si130": [0.88, -1.8, -1.15], "Si145": [-1.78, -0.58, 1.39], "Si150": [1.9, 0.42, 1.3], "Ge120": [-1.07, -2.36, -2.54], "Si156": [1.23, 2.3, 2.66], "Si116": [1.23, 2.39, -2.65], "Si135": [-3.61, -1.21, 0.07], "Si115": [-2.41, 1.28, -2.67], "Si160": [-1.16, -2.43, 2.74], "Si131": [-1.2, 3.66, 0.04], "Si155": [-2.42, 1.19, 2.78], "Si133": [3.72, 1.16, 0.02], "Si112": [2.55, -1.25, -2.69], "Si132": [1.33, -3.72, 0.09], "Si152": [2.51, -1.29, 2.78]}}, "change of HSE06's formation energy in a cell of twice the area, eV": 0.03}, {"charge": "−1", "formation_energy_eV": {"HSE06": 2.94, "HISS": 3.45, "r²SCAN": 2.42}, "in_HSE06": {"net_spin_moment_mu_B": 0, "atoms": [{"atom": "Cu241", "bonds_angstrom": {"Si130": 2.292, "Si125": 2.294, "Si145": 2.294, "Si150": 2.304}, "bond_angles_degrees": [100.0, 103.9, 109.1, 109.6, 116.8, 117.4], "iao_charge": 0.67}], "new_bonds_angstrom": {"Si125–Cu241": 2.29, "Si130–Cu241": 2.29, "Si145–Cu241": 2.29, "Si150–Cu241": 2.3}, "largest_move_of_a_host_atom_angstrom": {"within 5 Å": 0.21, "beyond": 0.07}, "localised_orbitals": [{"eV": 0.1, "spin": "both", "filling": 1.0, "share_on_the_near_atoms": 0.55, "largest_shares": {"Cu241": 0.11, "Si145": 0.08, "Si125": 0.07, "Si130": 0.05}}, {"eV": 0.82, "spin": "both", "filling": 0.0, "share_on_the_near_atoms": 0.66, "largest_shares": {"Cu241": 0.17, "Si150": 0.11, "Si130": 0.08, "Si145": 0.06}}], "included_correction_for_periodic_images_eV": 0.05, "near_atoms_angstrom": {"Cu241": [0.02, 0.0, 0.03], "Si125": [-0.62, 1.72, -1.35], "Si130": [0.86, -1.71, -1.25], "Si145": [-1.69, -0.5, 1.47], "Si150": [1.82, 0.39, 1.41], "Ge120": [-1.06, -2.38, -2.59], "Si135": [-3.52, -1.18, 0.1], "Si131": [-1.18, 3.57, 0.02], "Si156": [1.24, 2.32, 2.71], "Si116": [1.21, 2.38, -2.68], "Si133": [3.63, 1.13, 0.06], "Si160": [-1.16, -2.41, 2.77], "Si132": [1.31, -3.62, 0.05], "Si115": [-2.43, 1.28, -2.72], "Si155": [-2.44, 1.21, 2.83], "Si112": [2.56, -1.27, -2.74], "Si152": [2.53, -1.29, 2.83]}}, "change of HSE06's formation energy in a cell of twice the area, eV": 0.02, "higher_forms_without_the_electronic_search": {"HSE06": [{"eV_higher": 0.04, "net_spin_moment_mu_B": 2, "new_bonds_angstrom": {"Si125–Cu241": 2.29, "Si130–Cu241": 2.3, "Si145–Cu241": 2.34, "Si150–Cu241": 2.31}}], "r²SCAN": [{"eV_higher": 0.05, "net_spin_moment_mu_B": 2, "new_bonds_angstrom": {"Si125–Cu241": 2.28, "Si130–Cu241": 2.28, "Si145–Cu241": 2.31, "Si150–Cu241": 2.29}}]}}, {"charge": "−2", "formation_energy_eV": {"HSE06": 3.62, "HISS": 4.27, "r²SCAN": 2.91}, "in_HSE06": {"net_spin_moment_mu_B": 1, "atoms": [{"atom": "Cu241", "bonds_angstrom": {"Si145": 2.273, "Si130": 2.275, "Si125": 2.275, "Si150": 2.292}, "bond_angles_degrees": [100.6, 107.5, 111.4, 111.5, 112.4, 112.8], "iao_charge": 0.67}], "new_bonds_angstrom": {"Si125–Cu241": 2.28, "Si130–Cu241": 2.27, "Si145–Cu241": 2.27, "Si150–Cu241": 2.29}, "largest_move_of_a_host_atom_angstrom": {"within 5 Å": 0.16, "beyond": 0.06}, "hirshfeld_spins": {"Cu241": 0.2, "Si150": 0.18, "Si130": 0.12, "Ge120": 0.04}, "hyperfine_couplings_MHz": [{"atom": "Si150", "isotope": "Si-29", "isotropic": -216.2, "principal_values": [-265.1, -192.8, -190.6]}, {"atom": "Si130", "isotope": "Si-29", "isotropic": -142.9, "principal_values": [-174.3, -128.3, -126.1]}, {"atom": "Cu241", "isotope": "Cu-63", "isotropic": -46.0, "principal_values": [-150.5, -60.6, 73.1]}, {"atom": "Si156", "isotope": "Si-29", "isotropic": -30.4, "principal_values": [-38.2, -27.5, -25.6]}], "localised_orbitals": [{"eV": 0.45, "spin": "up", "filling": 1.0, "share_on_the_near_atoms": 0.62, "largest_shares": {"Cu241": 0.14, "Si145": 0.1, "Si125": 0.08, "Si130": 0.06}}, {"eV": 0.46, "spin": "down", "filling": 1.0, "share_on_the_near_atoms": 0.65, "largest_shares": {"Cu241": 0.15, "Si125": 0.12, "Si130": 0.08, "Si150": 0.06}}, {"eV": 0.52, "spin": "down", "filling": 1.0, "share_on_the_near_atoms": 0.65, "largest_shares": {"Si145": 0.15, "Cu241": 0.15, "Si125": 0.08, "Si130": 0.04}}, {"eV": 0.56, "spin": "up", "filling": 1.0, "share_on_the_near_atoms": 0.64, "largest_shares": {"Cu241": 0.14, "Si150": 0.1, "Si130": 0.08, "Si145": 0.06}}], "included_correction_for_periodic_images_eV": 0.2, "near_atoms_angstrom": {"Cu241": [0.0, 0.01, 0.03], "Si130": [0.8, -1.74, -1.19], "Si125": [-0.54, 1.77, -1.3], "Si145": [-1.7, -0.59, 1.42], "Si150": [1.83, 0.47, 1.34], "Ge120": [-1.06, -2.41, -2.58], "Si135": [-3.56, -1.2, 0.11], "Si115": [-2.37, 1.29, -2.66], "Si156": [1.26, 2.33, 2.71], "Si131": [-1.16, 3.61, 0.01], "Si116": [1.23, 2.41, -2.68], "Si133": [3.68, 1.15, 0.06], "Si155": [-2.41, 1.16, 2.78], "Si160": [-1.19, -2.43, 2.77], "Si132": [1.29, -3.67, 0.05], "Si112": [2.52, -1.27, -2.69], "Si152": [2.5, -1.25, 2.78]}}, "change of HSE06's formation energy in a cell of twice the area, eV": 0.01}, {"charge": "−3", "formation_energy_eV": {"HSE06": 4.7, "HISS": 5.6}, "in_HSE06": {"net_spin_moment_mu_B": 0, "atoms": [{"atom": "Cu241", "bonds_angstrom": {"Si130": 2.247, "Si150": 2.251, "Si145": 2.254, "Si125": 2.255}, "bond_angles_degrees": [107.4, 109.2, 109.6, 109.8, 110.1, 110.7], "iao_charge": 0.65}], "new_bonds_angstrom": {"Si125–Cu241": 2.26, "Si130–Cu241": 2.25, "Si145–Cu241": 2.25, "Si150–Cu241": 2.25}, "largest_move_of_a_host_atom_angstrom": {"within 5 Å": 0.12, "beyond": 0.04}, "localised_orbitals": [{"eV": 0.82, "spin": "both", "filling": 1.0, "share_on_the_near_atoms": 0.67, "largest_shares": {"Cu241": 0.16, "Si125": 0.13, "Si130": 0.08, "Si150": 0.06}}, {"eV": 0.87, "spin": "both", "filling": 1.0, "share_on_the_near_atoms": 0.67, "largest_shares": {"Cu241": 0.16, "Si145": 0.16, "Si125": 0.08, "Si130": 0.04}}, {"eV": 0.94, "spin": "both", "filling": 1.0, "share_on_the_near_atoms": 0.66, "largest_shares": {"Cu241": 0.16, "Si150": 0.15, "Si130": 0.1, "Si156": 0.04}}], "included_correction_for_periodic_images_eV": 0.44, "near_atoms_angstrom": {"Cu241": [0.06, 0.0, 0.05], "Si125": [-0.53, 1.74, -1.25], "Si130": [0.69, -1.76, -1.2], "Si145": [-1.69, -0.6, 1.35], "Si150": [1.81, 0.56, 1.35], "Si115": [-2.35, 1.27, -2.64], "Ge120": [-1.08, -2.48, -2.62], "Si135": [-3.58, -1.22, 0.1], "Si116": [1.22, 2.4, -2.66], "Si131": [-1.14, 3.61, 0.02], "Si155": [-2.38, 1.14, 2.75], "Si112": [2.47, -1.29, -2.65], "Si160": [-1.19, -2.42, 2.75], "Si156": [1.32, 2.38, 2.75], "Si133": [3.69, 1.17, 0.1], "Si132": [1.27, -3.66, 0.02], "Si152": [2.5, -1.19, 2.75]}}, "change of HSE06's formation energy in a cell of twice the area, eV": 0.01}], "charges_tried_and_not_held": {"HSE06": {"+3": "a hole lay in the stack's own filled states, wholly or in part", "+2": "a hole lay in the stack's own filled states, wholly or in part"}, "r²SCAN": {"−3": "an electron lay in the stack's own empty states, wholly or in part"}}, "agreement_of_the_functionals": {"formation_energies_of_one_sign": "5 of 5"}, "run_times": ["r²SCAN relaxation in our DFT code (240 atoms): 38 s on 16 vCPUs (AMD EPYC).", "search of the defect's forms with the learned potential PET-MAD, 2 runs (240 atoms): 183 to 320 s each on 16 vCPUs (AMD EPYC).", "r²SCAN single point with a search for lower states in our DFT code (240 atoms): 121 s on 16 vCPUs (AMD EPYC).", "r²SCAN rough single points on the proposed forms in our DFT code, 2 runs (240 atoms): 59 to 169 s each on 16 vCPUs (AMD EPYC 9755, Intel Xeon 6975P-C).", "r²SCAN relaxation in our DFT code, 31 runs (240 atoms): 10 to 33 s each on one H100.", "relaxations with a learned potential, and not DFT, 13 runs (240 atoms): 4 to 11 s each on one shared H100.", "r²SCAN single point with a search for lower states in our DFT code, 10 runs (240 atoms): 17 to 42 s each on one H100.", "HSE06 relaxation in our DFT code, 2 runs (240 to 480 atoms): 15 to 34 s each on one H200.", "HSE06 single point with a search for lower states in our DFT code (240 atoms): 36 s on one H200.", "HSE06 relaxation in our DFT code, 14 runs (240 to 480 atoms): 19 to 95 s each on one H100.", "HSE06 single point with a search for lower states in our DFT code, 12 runs (240 atoms): 48 to 340 s each on one H100.", "HISS single point with a search for lower states in our DFT code, 5 runs (240 atoms): 71 to 119 s each on one H100.", "HISS single point with a search for lower states in our DFT code (240 atoms): 59 s on one H200.", "TASK single point with a search for lower states in our DFT code, 5 runs (240 atoms): 14 to 24 s each on one H100.", "TASK single point with a search for lower states in our DFT code (240 atoms): 140 s on 16 vCPUs (AMD EPYC)."]}